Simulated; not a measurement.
{"formula": "KFe4HC13O13", "space_group": "Cc", "property": "orbital make-up of the electronic states", "method": {"name": "r²SCAN+rVV10, with Löwdin's projections of the states", "program": "our DFT code", "known_error": "In our tests on 61 crystals, our DFT code and VASP agreed within 0.05 eV on a centre and 1 point on a share nine times in ten, but another choice of orbitals often changes a share by 10 to 60% of itself, and typically moves a centre by 0.1 eV, or by 0.3 for an early metal's d and 0.7 for a metal's p."}, "notes": ["Our DFT code projects the states on free atoms' orbitals, made orthogonal by Löwdin's method, and our own script averages over energy, so counts and shares are approximate.", "A shell's centre is the mean energy of the middle 80% of its filled states, over all its element's atoms, and its marks are the means around their 10% and 90% points. Its count includes its share of the bonds, so a formally empty shell has one too.", "What a shell has below the lowest energy that is counted, as in the 2s bands of N, O and F, is left out, so its count can be short.", "Energies are from the valence-band top, and states are counted down to −12 eV, or −17 for K 3p. A shell may have gaps between its marks, so its centre is a mean and needn't be a level. Weight in a distant band can pull a mark far out, and the centre too.", "The shares of the highest filled and the lowest empty state are means over any states that are degenerate with them. Those within 0.3 eV can differ, since a flatter band nearby can outweigh that state.", "The rest of the states lies in shells that aren't named, such as most elements' outer s, or in no orbital, as between the atoms. Most metals' empty p shells aren't projected on, so their neighbours' counts and shares take in part of that weight.", "The remaining notes are on the crystal's structure and ground state.", "The gap in r²SCAN+rVV10 is typically 20 to 30% too narrow, by our tests."], "caution": "The crystal's structure or ground state is in some doubt; see the notes after the results.", "values": {"filled_shells": {"K 3p": {"electrons_per_atom": 6.0, "centre_eV": -13.25, "lower_mark_eV": -13.3, "upper_mark_eV": -13.2}, "Fe 3d": {"electrons_per_atom": 6.9, "centre_eV": -2.28, "lower_mark_eV": -6.4, "upper_mark_eV": -0.6}, "H 1s": {"electrons_per_atom": 1.1, "centre_eV": -4.27, "lower_mark_eV": -7.9, "upper_mark_eV": -3.2}, "C 2p": {"electrons_per_atom": 2.2, "centre_eV": -6.27, "lower_mark_eV": -8.3, "upper_mark_eV": -2.9}, "O 2p": {"electrons_per_atom": 4.4, "centre_eV": -6.54, "lower_mark_eV": -9.4, "upper_mark_eV": -3.2}}, "shares_within_0.3_eV_of_the_valence_band_top_percent": {"Fe 3d": 54, "O 2p": 18, "C 2p": 16, "the rest": 12}, "shares_within_0.3_eV_of_the_conduction_band_bottom_percent": {"Fe 3d": 60, "C 2p": 16, "O 2p": 8, "the rest": 16}, "shares_of_the_highest_filled_state_percent": {"Fe 3d": 51, "O 2p": 21, "C 2p": 16, "the rest": 12}, "shares_of_the_lowest_empty_state_percent": {"Fe 3d": 60, "C 2p": 16, "O 2p": 8, "the rest": 16}}, "structure": {"cell": {"a": 9.152, "b": 13.487, "c": 14.318, "beta": 91.8}, "sites": [["K", "4a", -0.0028, 0.0515, -0.0031], ["Fe", "4a", 0.0164, 0.3746, 0.1344], ["Fe", "4a", 0.1891, 0.2483, 0.2249], ["Fe", "4a", 0.2733, 0.2169, 0.6767], ["Fe", "4a", 0.4643, 0.1743, 0.8056], ["H", "4a", 0.492, 0.0754, 0.7372], ["C", "4a", 0.0415, 0.4136, 0.3832], ["C", "4a", 0.0566, 0.3139, 0.0302], ["C", "4a", 0.1315, 0.1271, 0.6644], ["C", "4a", 0.1621, 0.4576, 0.1255], ["C", "4a", 0.1754, 0.311, 0.7317], ["C", "4a", 0.2596, 0.1625, 0.3086], ["C", "4a", 0.2577, 0.2679, 0.566], ["C", "4a", 0.2792, 0.3471, 0.28], ["C", "4a", 0.2853, 0.1339, 0.8265], ["C", "4a", 0.3175, 0.2283, 0.1371], ["C", "4a", 0.3786, 0.046, 0.59], ["C", "4a", 0.4638, 0.2634, 0.6906], ["C", "4a", 0.4735, 0.2784, 0.8785], ["O", "4a", 0.0317, 0.1576, 0.1746], ["O", "4a", 0.0356, 0.0735, 0.6502], ["O", "4a", 0.0828, 0.2723, 0.9625], ["O", "4a", 0.0866, 0.4746, 0.4319], ["O", "4a", 0.11, 0.3726, 0.7665], ["O", "4a", 0.1852, 0.0996, 0.8628], ["O", "4a", 0.258, 0.3022, 0.4922], ["O", "4a", 0.2562, 0.4878, 0.6132], ["O", "4a", 0.3078, 0.1086, 0.3633], ["O", "4a", 0.2988, 0.0104, 0.0553], ["O", "4a", 0.3461, 0.4087, 0.3174], ["O", "4a", 0.4059, 0.2158, 0.0831], ["O", "4a", 0.4771, 0.3482, 0.9251]], "relaxed_in": "r²SCAN+rVV10", "starting_structure": "a measured one from the Crystallography Open Database"}, "ground_state": {"method": "r²SCAN+rVV10", "program": "our DFT code", "energy_above_hull_meV_per_atom": 396, "magnetic_order": "none"}, "notes_on_the_results": {"notes": ["The highest energy at which K 3p holds most of the states is −13.19 eV, and the next band begins 1.90 eV above that.", "The remaining notes are on the crystal's structure and ground state.", "Its volume ends 8% smaller than in the measured structure from which it began."]}, "run_times": {"this_property": ["Our DFT code, r²SCAN+rVV10 single point with density of states (64 atoms, 48 k-points, 256-point k-mesh for the density of states): 9.4 min on 16 vCPUs (AMD EPYC)."]}}